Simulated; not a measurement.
{"formula": "ThS2Br2", "space_group": "P-1", "property": "band gap", "method": {"name": "HSE06, without phonons or spin–orbit coupling, but for the values that name the coupling", "program": "dft", "known_error": "In our tests on 150 semiconductors to which it gave 1 to 4 eV, HSE06 missed the measured gap by 0.3 eV on average, and was up to about 1 eV too narrow in ionic ones."}, "notes": ["HSE06's band edges were sought on its k-mesh, at points where the ground state's bands lie at or near their edges, and where its own levels pointed to a narrower gap. So a place that symmetry doesn't fix is usually taken from those bands, and is only rough.", "The change that spin–orbit coupling makes to the gap is from HSE06 made self-consistent with it.", "Coordinates of k are in the reciprocal axes of the conventional cell."], "structure": {"cell": {"a": 7.202, "b": 7.501, "c": 7.415, "alpha": 65.1, "beta": 66.9, "gamma": 61.48}, "sites": [["Th", "2i", 0.1431, 0.2097, 0.0035], ["S", "2i", 0.057, 0.5902, 0.6812], ["S", "2i", 0.2285, 0.4611, 0.1342], ["Br", "2i", 0.1944, 0.9779, 0.7414], ["Br", "2i", 0.4107, 0.8196, 0.2579]], "relaxed_in": "r²SCAN+rVV10", "starting_structure": "a calculated one from the Alexandria database"}, "values": {"band_gap_eV": 3.16, "gap_type": "indirect, but nearly direct", "valence_top_at": "zone-boundary point k = (0.5, 0.5, 0)", "conduction_bottom_at": "near k = (0.33, 0.6, 0.18)", "least_direct_gap_eV": 3.18, "least_direct_gap_at": "near k = (0.4, 0.57, 0.11)", "band_gap_with_spin_orbit_eV": 3.16, "least_direct_gap_with_spin_orbit_eV": 3.19}, "ground_state": {"method": "r²SCAN+rVV10", "program": "dft", "energy_above_hull_meV_per_atom": 37, "band_gap_eV": 2.5, "band_gap_with_spin_orbit_eV": 2.51, "magnetic_order": "none"}, "notes_on_the_results": {"notes": ["At their nearest, the two edges' k-points lie 0.29 Å⁻¹ apart."]}, "run_times": {"this_property": ["HSE06 single point with band energies, 2 runs (10 atoms): 10 s (12 k-points, bands at 3 k-points) and 26 s (36 k-points, bands at 8 k-points) on 16 vCPUs (Intel Xeon).", "HSE06+SOC single point with band energies (10 atoms, 12 k-points, bands at 3 k-points): 3.0 min on 16 vCPUs (Intel Xeon).", "Together these used 57 vCPU-minutes."]}}